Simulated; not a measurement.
{"formula": "TlMgUBr6", "space_group": "P-31c", "property": "effective masses", "method": {"name": "r²SCAN+U without spin–orbit coupling or phonons, as the bare bands' conductivity masses, averaged over each edge's carriers at 300 K", "program": "The DFT code and BoltzTraP2 26.3.1"}, "notes": ["A carrier's mass is the harmonic mean over directions.", "The distance to the next band is the least at one k-point, among the states within 0.1 eV of the edge.", "A density-of-states mass is that of one band with both spins which would hold as many carriers.", "The moments are held in their order, which a real crystal may have lost at 300 K. Another order, even of nearly the same energy, can halve or double a heavy mass.", "Values are capped at 50 mₑ. A heavier mass is only rough, and the interpolation's noise can make it far too light.", "These masses can depend strongly on the U, and with the same U two codes differed by a quarter in one of our tests. Real carriers in such a crystal may hop as small polarons, which are left out.", "In reality an actinide's 5f bands are much changed by spin–orbit coupling and by correlation, which are left out, so the figures for any edge that is made of them are only a rough guide.", "Coordinates of k are in the reciprocal axes of the conventional cell.", "The remaining notes are on the crystal's structure and ground state.", "The ground state's moments on uranium are the spins alone, without the orbital moments that spin–orbit coupling brings. The real moments on uranium, and their order, may be quite different, or they may vanish.", "In our tests on UO₂, CeO₂ and CeF₃, the gap in r²SCAN+U was about 1 to 3 eV too narrow (against the measured gaps in Chen and Kaltsoyannis, J. Phys. Chem. C 126, 11426, 2022; Lukens et al., Chemical Science, 2023; and Itoh et al., Journal of Luminescence, 2009).", "With spin–orbit coupling a gap in r²SCAN+U is usually too narrow, so it needn't be nearer the real one than the gap without.", "r²SCAN+U can choose the wrong magnetic order, or give one to a crystal that really has none."], "caution": "Some of these results are doubtful; see the notes after them.", "structure": {"cell": {"a": 7.302, "c": 14.208}, "sites": [["Tl", "2b", 0, 0, 0], ["Mg", "2c", "1/3", "2/3", 0.25], ["U", "2d", "2/3", "1/3", 0.25], ["Br", "12i", 0.0241, 0.3803, 0.1379]], "relaxed_in": "r²SCAN+U (U = 1 eV on uranium)", "starting_structure": "a calculated one from the Alexandria database"}, "values": {"electron_mass_mₑ": 1.4, "electron_masses_by_direction_mₑ": {"in the ab plane": 1.1, "along c": 3.1}, "electron_density_of_states_mass_mₑ": 0.83, "effective_density_of_conduction_states_at_300_K_per_cm3": 1.9e+19, "conduction_bottom_at": "Γ", "distance_to_the_next_conduction_band_of_its_spin_eV": 0.0, "distance_to_the_conduction_bottom_of_the_other_spin_eV": 0.31, "hole_mass_mₑ": "over 50", "hole_masses_by_direction_mₑ": {"in the ab plane": "over 50", "along c": "over 50"}, "hole_density_of_states_mass_mₑ": 30, "effective_density_of_valence_states_at_300_K_per_cm3": 4.1e+21, "valence_top_at": "near k = (0.67, −0.33, 0.33)", "distance_to_the_next_valence_band_of_its_spin_eV": 0.0, "distance_to_the_valence_top_of_the_other_spin_eV": 1.78}, "ground_state": {"method": "r²SCAN+U", "program": "dft", "energy_above_hull_meV_per_atom": 43, "magnetic_order": "ferromagnetic", "kind_of_order_is_decided_in_this_method": false}, "notes_on_the_results": {"notes": ["Holes, whose edge lies at a point near k = (0.67, −0.33, 0.33): 350 mₑ in the ab plane and 220 along c, with a harmonic mean of 290. Their density-of-states mass, that of one band with both spins which would hold as many carriers as all their valleys do, is 29.8 mₑ. At the edge's own wavevector, the next band of its spin lies 0.02 eV lower. Among the states within 0.1 eV of the edge, that vertical distance falls to zero. The other spin's edge lies about 1.78 eV lower.", "The remaining notes are on the crystal's structure and ground state.", "The magnetic order is undecided, since the lowest states are too close to rank with confidence. The spins lie 7.3 Å or more apart and hardly couple, so they would be paramagnetic at all but the lowest temperatures.", "The gap depends on the order: in r²SCAN+U and on the same k-points, another state, with opposed spins and no net moment, has a gap that is 0.09 eV wider."], "on_the_method": {"known_error": "We have no test on magnets or on bands as narrow as its holes', whose masses depend strongly on the functional and the U, and whose real carriers often hop as small polarons."}}, "run_times": {"this_property": ["r²SCAN+U single point with band energies, 7 runs (18 atoms, 75 k-points, spin-polarised): from 31 s (bands at 1 k-point) to 3.8 min (bands at 320 k-points) on 16 vCPUs (Intel Xeon), summing to 11 min.", "BoltzTraP2, band interpolation and Boltzmann transport (18 atoms, 18 bands, 180 irreducible k-points): 15 s on 4 vCPUs (Intel Xeon).", "Together these used 3.1 vCPU-hours."]}}